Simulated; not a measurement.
{"material": "amorphous La₂O₃", "defect": "Fe in place of La", "method": "These results are calculated by density functional theory, in the hybrid HSE06 unless a key names another functional. The film is modelled by 6 periodic cells, with no surface, which were chosen from 9 for a low energy and a wide gap. First the learned potential PET-MAD-S 1.6 quenched them from the melt at about 400 K/ps, with springs to keep hot anions from pairing. r²SCAN then aged each by keeping whichever of over 100 local disturbances lowered it, and r²SCAN+rVV10 relaxed it to zero stress. Plain r²SCAN then relaxed its atoms once more. Each site is a random La atom of a cell. The film only relaxes about the defect, and isn't melted or annealed with it, so an impurity that was there during growth may be bonded otherwise. Our plane-wave PAW DFT code relaxed each charge at fixed volume and spin, first in r²SCAN (500 eV) from distorted starts and from the neighbouring charges' structures, and then in HSE06 (450 eV) from the best of those, at Γ. Spin–orbit coupling and zero-point motion are left out. Charged cells have Kumagai and Oba's correction, and vertical levels that of Gake et al., both in our own code, with the film's dielectric constants from perturbation theory in r²SCAN, at Γ in one to three of its cells.", "known_error": "In our tests, mostly on vacancies, H and main-group guests in oxides and nitrides, a site's thermodynamic level in HSE06 moved by 0.05 eV in VASP at the same structures (root mean square), by 0.2 in a cell four times as large, and by 0.2 with 60% more starts, which moved a mean of six sites by 0.1. Most hardly moved, and a few by 1 eV or more. Those starts moved HSE06's vertical levels by 0.4 eV, and formation energies in both HSE06 and r²SCAN by 0.2, apart from two sites in Si₃N₄. Where we compared them, HSE06's gaps of such cells lay from about 1.5 eV under measured ones (SiO₂ and AlN) to about 1 over (Nb₂O₅), so whether a level near an edge is in a real film's gap isn't settled.", "check_against_measurements": "In HSE06, eleven vertical levels in amorphous oxides were 0.9 eV from measured absorption, photoemission and detrapping energies (root mean square), which misses our bar of 0.6, though an absorption also has the attraction that these leave out. The error in a change was 1.2 eV, against 2.1 for predicting none. HSE06's thermodynamic levels in two silicate glasses failed against redox potentials in melts: under 80% of pairs were in order, and changes were worse than predicting none. A melt compensates each charge and these cells don't, and the errors follow the defect's charge, by about 1 eV for each unit.", "definitions": "A level is the Fermi level at which two relaxed charges are equal in energy, whatever barrier lies between them. A vertical level keeps the atoms of its first charge, and has no attraction between electron and hole. Each method's edges are its own highest filled and lowest empty levels of the same cell with nothing added. They can be tail states, and they and the film's own traps can lie on the miscoordinated atoms that a fast quench leaves. U is the level at which a charge gains an electron less that at which it loses one. It is given only at sites where every carrier is on or beside the defect, and the spin on the Fe changes in both steps with no bond between anions made or broken, so its mean needn't be the difference of the mean levels. A carrier counts as spread if under about half of it lies in a sphere of 15 atoms' volume. So small a cell can't hold a shallow, hydrogen-like state. A state with no unpaired electron is spin-restricted. Each method has its own state of each charge, which is the lowest that it found, except that one with a spread carrier has to be 0.7 eV lower to count, and one with a carrier trapped elsewhere 0.5 eV. Charges that weren't tried can be lower, as the film itself can trap further carriers. A bond is any contact within 0.45 Å of the covalent radii's sum that no third atom bridges at over 80°. Formation energies have the Fermi level at the method's own valence edge, and exchange atoms with bcc Fe and double hcp La. They leave out what the glass itself gained, where undoing the defect shows a gain. If the Fe held all the change, its formal valence would be the charge plus 3.", "charges_tried": ["+1", "0", "−1", "−2"], "sites": 5, "further_sites_left_out_as_their_cells_began_to_crystallise_in_the_search": ["site 3 of 6"], "levels": [{"charges": "+1/0", "above_valence_edge_in_hse06_ev": {"mean": 0.92, "standard_deviation": 0.2, "sites": 5}, "below_conduction_edge_in_hse06_ev": {"mean": 3.86, "standard_deviation": 0.14, "sites": 5}, "above_valence_edge_by_site_in_hse06_ev": [1.05, 0.85, 1.16, 0.91, 0.63], "above_valence_edge_in_r2scan_ev": {"mean": 0.8, "standard_deviation": 0.18, "sites": 5}}, {"charges": "0/−1", "above_valence_edge_in_hse06_ev": {"mean": 2.9, "standard_deviation": 0.16, "sites": 5}, "below_conduction_edge_in_hse06_ev": {"mean": 1.88, "standard_deviation": 0.19, "sites": 5}, "above_valence_edge_by_site_in_hse06_ev": [2.96, 3.01, 2.66, 3.05, 2.8], "above_valence_edge_in_r2scan_ev": {"mean": 2.38, "standard_deviation": 0.18, "sites": 5}}, {"charges": "−1/−2", "above_valence_edge_in_hse06_ev": {"mean": 4.1, "standard_deviation": 0.18, "sites": 5}, "below_conduction_edge_in_hse06_ev": {"mean": 0.67, "standard_deviation": 0.22, "sites": 5}, "above_valence_edge_by_site_in_hse06_ev": [4.01, 4.4, 3.97, 3.98, 4.15], "above_valence_edge_in_r2scan_ev": {"mean": 3.16, "standard_deviation": 0.16, "sites": 5}}], "vertical_levels": [{"from_charge": "+1", "to_charge": "0", "above_valence_edge_in_hse06_ev": {"mean": 2.55, "standard_deviation": 0.21, "sites": 5}, "below_conduction_edge_in_hse06_ev": {"mean": 2.22, "standard_deviation": 0.13, "sites": 5}, "above_valence_edge_by_site_in_hse06_ev": [2.69, 2.73, 2.59, 2.56, 2.2]}, {"from_charge": "0", "to_charge": "+1", "above_valence_edge_in_hse06_ev": {"mean": -0.02, "sites": 1}, "below_conduction_edge_in_hse06_ev": {"mean": 4.83, "sites": 1}, "above_valence_edge_by_site_in_hse06_ev": [null, null, -0.02, null, null], "notes_on_hse06": ["At 4 of the 5 sites there is no value, as a carrier lay away from the defect, the orbital nearest the gap wasn't the defect's, the changed state wasn't found on it, or a calculation failed. The mean leaves such sites out.", "At 1 of the 5 sites it lies within the valence band."]}, {"from_charge": "0", "to_charge": "−1", "above_valence_edge_in_hse06_ev": {"mean": 4.32, "standard_deviation": 0.16, "sites": 5}, "below_conduction_edge_in_hse06_ev": {"mean": 0.46, "standard_deviation": 0.22, "sites": 5}, "above_valence_edge_by_site_in_hse06_ev": [4.35, 4.42, 4.04, 4.38, 4.4]}, {"from_charge": "−1", "to_charge": "0", "above_valence_edge_in_hse06_ev": {"mean": 1.27, "standard_deviation": 0.39, "sites": 5}, "below_conduction_edge_in_hse06_ev": {"mean": 3.51, "standard_deviation": 0.38, "sites": 5}, "above_valence_edge_by_site_in_hse06_ev": [1.28, 1.63, 0.93, 1.67, 0.83]}, {"from_charge": "−2", "to_charge": "−1", "above_valence_edge_in_hse06_ev": {"mean": 2.24, "standard_deviation": 0.13, "sites": 5}, "below_conduction_edge_in_hse06_ev": {"mean": 2.53, "standard_deviation": 0.15, "sites": 5}, "above_valence_edge_by_site_in_hse06_ev": [2.23, 2.47, 2.17, 2.14, 2.22]}], "u_by_charge_in_hse06_ev": {"0": {"mean": 1.98, "standard_deviation": 0.29, "sites": 5}, "−1": {"mean": 1.2, "standard_deviation": 0.2, "sites": 5}}, "states_in_hse06": [{"charge": "+1", "sites_by_where_its_carriers_lie": {"on or beside the defect": 5}, "sites_where_it_is_the_lowest_of_the_charges_tried_somewhere_in_the_gap": 5, "sites_by_unpaired_electrons": {"4": 5}, "sites_by_element_with_most_spin": {"Fe": 5}, "spin_on_the_added_Fe_where_the_state_has_unpaired_electrons": {"mean": 3.45, "standard_deviation": 0.07, "sites": 5}, "bonds_of_the_added_Fe": {"O": {"mean_number": 4.6, "mean_length_angstrom": 1.86}}, "formation_energy_in_r2scan_ev": {"mean": 3.89, "standard_deviation": 0.53, "sites": 5}}, {"charge": "0", "sites_by_where_its_carriers_lie": {"on or beside the defect": 5}, "sites_where_it_is_the_lowest_of_the_charges_tried_somewhere_in_the_gap": 5, "sites_by_unpaired_electrons": {"5": 5}, "sites_by_element_with_most_spin": {"Fe": 5}, "spin_on_the_added_Fe_where_the_state_has_unpaired_electrons": {"mean": 4.15, "standard_deviation": 0.02, "sites": 5}, "bonds_of_the_added_Fe": {"O": {"mean_number": 4.0, "mean_length_angstrom": 1.9}}, "formation_energy_in_r2scan_ev": {"mean": 4.69, "standard_deviation": 0.6, "sites": 5}}, {"charge": "−1", "sites_by_where_its_carriers_lie": {"on or beside the defect": 5}, "sites_where_it_is_the_lowest_of_the_charges_tried_somewhere_in_the_gap": 5, "sites_by_unpaired_electrons": {"4": 5}, "sites_by_element_with_most_spin": {"Fe": 5}, "spin_on_the_added_Fe_where_the_state_has_unpaired_electrons": {"mean": 3.64, "standard_deviation": 0.03, "sites": 5}, "bonds_of_the_added_Fe": {"O": {"mean_number": 3.4, "mean_length_angstrom": 1.97}}, "formation_energy_in_r2scan_ev": {"mean": 7.07, "standard_deviation": 0.44, "sites": 5}}, {"charge": "−2", "sites_by_where_its_carriers_lie": {"on or beside the defect": 5}, "sites_where_it_is_the_lowest_of_the_charges_tried_somewhere_in_the_gap": 5, "sites_by_unpaired_electrons": {"3": 5}, "sites_by_element_with_most_spin": {"Fe": 5}, "spin_on_the_added_Fe_where_the_state_has_unpaired_electrons": {"mean": 3.01, "standard_deviation": 0.02, "sites": 5}, "bonds_of_the_added_Fe": {"O": {"mean_number": 2.0, "mean_length_angstrom": 1.84}, "La": {"mean_number": 1.0, "mean_length_angstrom": 3.28}}, "formation_energy_in_r2scan_ev": {"mean": 10.23, "standard_deviation": 0.32, "sites": 5}}], "film": {"cells": 6, "atoms_in_a_cell": {"La": 42, "O": 63}, "atoms_of_all_its_cells_by_number_of_bonds_in_r2scan": {"La": {"5": 21, "6": 139, "7": 86, "8": 6}, "O": {"3": 15, "4": 277, "5": 82, "6": 4}}, "density_in_r2scan_rvv10_g_per_cm3": 6.2, "static_dielectric_constant_in_r2scan": 27.33, "electronic_dielectric_constant_in_r2scan": 4.31, "gap_in_hse06_ev": 4.76, "gap_in_r2scan_ev": 3.74, "cells_found_to_trap_one_hole_stably_with_nothing_added_in_hse06": "6 of 6", "level_of_that_hole_above_valence_edge_in_hse06_ev": {"mean": 0.87, "standard_deviation": 0.08, "sites": 6}, "cells_found_to_trap_one_electron_stably_with_nothing_added_in_hse06": "6 of 6", "level_of_that_electron_above_valence_edge_in_hse06_ev": {"mean": 4.09, "standard_deviation": 0.18, "sites": 6}}, "run_times": ["a batch of r²SCAN relaxations in our DFT code, 172 runs (105 atoms): 15 to 1,079 s each on 16 vCPUs (AMD EPYC).", "a batch of HSE06 relaxations in our DFT code, 47 runs (105 atoms): 57 to 1,654 s each on 16 vCPUs (AMD EPYC).", "a batch of HSE06 single points in our DFT code, 6 runs (105 atoms): 577 to 777 s each on 16 vCPUs (AMD EPYC)."]}